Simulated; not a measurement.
{"formula": "Cu2VO4(OH)", "space_group": "P2_12_12_1", "property": "orbital make-up of the electronic states", "method": {"name": "r²SCAN+U (U = 3 eV on Cu and 1 eV on V), with Löwdin's projections of the states", "program": "our DFT code", "known_error": "In our tests on eleven compounds of Cr to Ni, VASP's U, which acts on other orbitals than our DFT code's, gave the d states 1 to 9 points more of the valence edge, in one made the lowest empty state another band's, and moved the d states' centre up by up to 0.4 eV and the anion's p down by up to 0.6 in the five where those were compared, while another choice of orbitals often changes a share by 10 to 60% of itself."}, "notes": ["Our DFT code projects the states on free atoms' orbitals, made orthogonal by Löwdin's method, and our own script averages over energy, so counts and shares are approximate.", "A shell's centre is the mean energy of the middle 80% of its filled states, over all its element's atoms, and its marks are the means around their 10% and 90% points. Its count includes its share of the bonds, so a formally empty shell has one too.", "What a shell has below the lowest energy that is counted, as in the 2s bands of N, O and F, is left out, so its count can be short.", "Energies are from the valence-band top, and states are counted down to −12 eV. A shell may have gaps between its marks, so its centre is a mean and needn't be a level. Weight in a distant band can pull a mark far out, and the centre too.", "The U lowers the filled states of the shell that it acts on and raises the empty ones, so these figures depend on its size.", "The shares of the highest filled and the lowest empty state are means over any states that are degenerate with them. Those within 0.3 eV can differ, since a flatter band nearby can outweigh that state.", "The rest of the states lies in shells that aren't named, such as most elements' outer s, or in no orbital, as between the atoms. Most metals' empty p shells aren't projected on, so their neighbours' counts and shares take in part of that weight.", "The remaining notes are on the crystal's structure and ground state.", "In our tests on ten oxides and oxychlorides of divalent Cu, the gap in r²SCAN with a U missed measured ones by 0.4 eV on average, and was from 1.0 too narrow to 0.4 too wide.", "r²SCAN+U can choose the wrong magnetic order, or give one to a crystal that really has none."], "caution": "The crystal's structure or ground state is in some doubt; see the notes after the results.", "values": {"filled_shells": {"Cu 3d": {"electrons_per_atom": 9.2, "centre_eV": -3.37, "lower_mark_eV": -5.5, "upper_mark_eV": -1.3}, "V 3d": {"electrons_per_atom": 2.9, "centre_eV": -3.4, "lower_mark_eV": -5.1, "upper_mark_eV": -1.5}, "O 2p": {"electrons_per_atom": 5.0, "centre_eV": -2.95, "lower_mark_eV": -5.8, "upper_mark_eV": -0.7}, "H 1s": {"electrons_per_atom": 0.3, "centre_eV": -6.86, "lower_mark_eV": -7.8, "upper_mark_eV": -3.0}}, "shares_within_0.3_eV_of_the_valence_band_top_percent": {"O 2p": 69, "Cu 3d": 26, "V 3d": 2, "the rest": 2}, "shares_within_0.3_eV_of_the_conduction_band_bottom_percent": {"Cu 3d": 63, "O 2p": 20, "V 3d": 11, "the rest": 6}, "shares_of_the_highest_filled_state_percent": {"O 2p": 69, "Cu 3d": 27, "V 3d": 1, "the rest": 2}, "shares_of_the_lowest_empty_state_percent": {"Cu 3d": 62, "O 2p": 18, "V 3d": 13, "the rest": 7}}, "structure": {"cell": {"a": 6.063, "b": 8.527, "c": 14.98}, "sites": [["Cu", "4a", 0.0306, 0.1175, 0.1398], ["Cu", "4a", 0.0403, 0.3788, 0.8654], ["Cu", "4a", 0.1886, 0.1655, 0.5737], ["Cu", "4a", 0.2266, 0.8979, 0.2859], ["V", "4a", 0.2052, 0.5627, 0.58], ["V", "4a", 0.2246, 0.2783, 0.3455], ["O", "4a", 0.0143, 0.8921, 0.177], ["O", "4a", 0.0411, 0.1483, 0.8808], ["O", "4a", 0.0363, 0.6058, 0.8319], ["O", "4a", 0.0676, 0.3419, 0.1217], ["O", "4a", 0.2084, 0.5733, 0.4689], ["O", "4a", 0.2211, 0.2095, 0.449], ["O", "4a", 0.2156, 0.9379, 0.5622], ["O", "4a", 0.2152, 0.3724, 0.6154], ["O", "4a", 0.2232, 0.6719, 0.2856], ["O", "4a", 0.2414, 0.1216, 0.2746], ["H", "4a", 0.2372, 0.6364, 0.2226], ["H", "4a", 0.2722, 0.1015, 0.0014]], "relaxed_in": "r²SCAN+U (U = 3 eV on Cu and 1 eV on V)", "starting_structure": "a measured one from the Crystallography Open Database"}, "ground_state": {"method": "r²SCAN+U", "program": "our DFT code", "energy_above_hull_meV_per_atom": 0, "magnetic_order": "antiferromagnetic"}, "notes_on_the_results": {"notes": ["The remaining notes are on the crystal's structure and ground state.", "The electrons with a U may settle in several states, and this is the lowest that a search found in this cell."]}, "run_times": {"this_property": ["Our DFT code, r²SCAN+U single point with density of states (72 atoms, 36 k-points, 252-point k-mesh for the density of states, spin-polarised): 37 min on 16 vCPUs (Intel Xeon)."]}}